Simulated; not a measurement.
{"formula": "C4H14O6P2Sn", "space_group": "P2_1/c", "property": "orbital make-up of the electronic states", "method": {"name": "r²SCAN+rVV10, with Löwdin's projections of the states", "program": "our DFT code", "known_error": "In our tests on 61 crystals, our DFT code and VASP agreed within 0.05 eV on a centre and 1 point on a share nine times in ten, but another choice of orbitals often changes a share by 10 to 60% of itself, and typically moves a centre by 0.1 eV, or by 0.3 for an early metal's d and 0.7 for a metal's p."}, "notes": ["Our DFT code projects the states on free atoms' orbitals, made orthogonal by Löwdin's method, and our own script averages over energy, so counts and shares are approximate.", "A shell's centre is the mean energy of the middle 80% of its filled states, over all its element's atoms, and its marks are the means around their 10% and 90% points. Its count includes its share of the bonds, so a formally empty shell has one too.", "Energies are from the valence-band top, and states are counted down to −12 eV, or −17 for Sn 5s. A shell may have gaps between its marks, so its centre is a mean and needn't be a level. Weight in a distant band can pull a mark far out, and the centre too.", "The shares of the highest filled and the lowest empty state are means over any states that are degenerate with them. Those within 0.3 eV can differ, since a flatter band nearby can outweigh that state.", "The rest of the states lies in shells that aren't named, such as most elements' outer s, or in no orbital, as between the atoms.", "These states are calculated without spin–orbit coupling, which would split Sn 5p.", "The remaining notes are on the crystal's structure and ground state.", "The gap in r²SCAN+rVV10 is typically 20 to 30% too narrow, by our tests."], "caution": "Some of these results are doubtful; see the notes after them.", "values": {"filled_shells": {"Sn 5s": {"electrons_per_atom": 1.0, "centre_eV": -5.48, "lower_mark_eV": -10.8, "upper_mark_eV": -0.3}, "Sn 5p": {"electrons_per_atom": 1.3, "centre_eV": -4.08, "lower_mark_eV": -10.5, "upper_mark_eV": -0.3}, "H 1s": {"electrons_per_atom": 0.8, "centre_eV": -5.07, "lower_mark_eV": -11.3, "upper_mark_eV": -1.2}, "C 2p": {"electrons_per_atom": 3.3, "centre_eV": -3.39, "lower_mark_eV": -5.9, "upper_mark_eV": -0.6}, "P 3p": {"electrons_per_atom": 1.5, "centre_eV": -5.37, "lower_mark_eV": -8.1, "upper_mark_eV": -2.5}, "O 2p": {"electrons_per_atom": 5.0, "centre_eV": -2.84, "lower_mark_eV": -7.0, "upper_mark_eV": -0.6}}, "shares_within_0.3_eV_of_the_valence_band_top_percent": {"O 2p": 44, "C 2p": 33, "H 1s": 7, "Sn 5s": 6, "Sn 5p": 2, "P 3p": 1, "the rest": 6}, "shares_within_0.3_eV_of_the_conduction_band_bottom_percent": {"Sn 5s": 26, "C 2p": 23, "H 1s": 11, "P 3p": 9, "O 2p": 3, "Sn 5p": 1, "the rest": 29}, "shares_of_the_highest_filled_state_percent": {"O 2p": 47, "C 2p": 31, "H 1s": 9, "Sn 5s": 7, "the rest": 6}, "shares_of_the_lowest_empty_state_percent": {"Sn 5s": 25, "C 2p": 24, "P 3p": 14, "H 1s": 7, "O 2p": 1, "the rest": 29}}, "structure": {"cell": {"a": 5.157, "b": 16.126, "c": 7.79, "beta": 127.22}, "sites": [["Sn", "2a", 0, 0, 0], ["H", "4e", 0.1258, 0.209, 0.7978], ["H", "4e", 0.1425, 0.6065, 0.0237], ["H", "4e", 0.2829, 0.1904, 0.3112], ["H", "4e", 0.2486, 0.2243, 0.5151], ["H", "4e", 0.255, 0.6489, 0.6775], ["H", "4e", 0.4393, 0.5708, 0.883], ["H", "4e", 0.4399, 0.0823, 0.7866], ["C", "4e", 0.1389, 0.2266, 0.3439], ["C", "4e", 0.3565, 0.5866, 0.7211], ["P", "4e", 0.2527, 0.6046, 0.2384], ["O", "4e", 0.0454, 0.5416, 0.2479], ["O", "4e", 0.1914, 0.6959, 0.2835], ["O", "4e", 0.3831, 0.0942, 0.1109]], "relaxed_in": "r²SCAN+rVV10", "starting_structure": "a measured one from the Crystallography Open Database"}, "ground_state": {"method": "r²SCAN+rVV10", "program": "our DFT code", "energy_above_hull_meV_per_atom": 133, "magnetic_order": "none"}, "notes_on_the_results": {"notes": ["What a shell has below the lowest energy that is counted, as in the 2s bands of N, O and F, is left out, so its count can be short. That limit may run through a band here, so the marks and centres of Sn 5p and H 1s may depend on it.", "The remaining notes are on the crystal's structure and ground state.", "Its volume ends 7% smaller than in the measured structure from which it began. The calculation leaves out thermal and zero-point expansion."]}, "run_times": {"this_property": ["Our DFT code, r²SCAN+rVV10 single point with density of states (54 atoms, 60 k-points, 396-point k-mesh for the density of states): 1.8 min on 16 vCPUs (AMD EPYC)."]}}